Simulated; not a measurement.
{"formula": "Ag2CdGeO4", "space_group": "I-4", "property": "Seebeck coefficient against doping and temperature", "of": {"carriers": "holes"}, "method": {"name": "Boltzmann equation at a constant relaxation time, on HSE06's bands with spin–orbit coupling, as our own script fitted them to its levels and r²SCAN's", "program": "The DFT code and BoltzTraP2 26.3.1", "known_error": "In our tests on five undoped semimetals at 300 K, it had the wrong sign in two, and missed the measured coefficients by 8 to 79 μV/K, while it gave another, Fe₂VAl, a false gap of about 1 eV. In later tests with the DFT code on ScAs and WSi₂, whose bands overlap by over 1 eV, it had the right signs, and missed their small coefficients by up to 7 μV/K. Our only test on a doped crystal whose bands overlap by over 0.1 eV in r²SCAN was Cu₃SbSe₄, which is really a semiconductor, and there it missed measured coefficients by up to 370 μV/K."}, "notes": ["BoltzTraP2 interpolated the bands from 135 k-points that symmetry leaves distinct, and misses further points near the edges by about 1 meV.", "Each mass is that of one parabolic band with as many holes and the same conductivity or Seebeck coefficient. Those are of the holes alone, and count the undoped crystal's own among them.", "The values without an axis are for grains of all orientations side by side.", "While one sign of carrier conducts, the coefficient depends on how the relaxation time changes with energy, and not on its length. The second set of values has scattering in proportion to the density of states, which in doped crystals missed measurements by more, nearly always falling short, and sometimes had the wrong sign.", "The highest power factor is sought among the dopings of 10¹⁷ to 10²¹ per cm³ that give the coefficient the carriers' own sign, and leave the Fermi level within 0.5 eV of the gap.", "Doping only moves the Fermi level in the static crystal's bands, which is crude at 10²¹ per cm³. Phonon drag and polarons are left out, and whether the crystal can be so doped or so heated isn't calculated.", "The remaining notes are on the crystal's structure and ground state.", "r²SCAN puts Cu's and Ag's filled d levels too high, so such a compound's gap is typically 0.8 to 1.5 eV too narrow, and can close."], "caution": "Some of these results are doubtful; see the notes after them.", "structure": {"cell": {"a": 5.94, "c": 6.317}, "sites": [["Ag", "2a", 0, 0, 0], ["Ag", "2c", 0, 0.5, 0.25], ["Cd", "2b", 0, 0, 0.5], ["Ge", "2d", 0, 0.5, 0.75], ["O", "8g", 0.1602, 0.3208, 0.5863]], "relaxed_in": "r²SCAN", "starting_structure": "a calculated one from the Alexandria database"}, "values": {"net_doping_per_cm3": [1e+18, 1e+19, 1e+20, 1e+21], "seebeck_coefficient_microvolt_per_K": {"300 K": [529, 333, 152, 41], "600 K": [621, 425, 233, 84], "900 K": [237, 475, 288, 120]}, "seebeck_coefficient_with_scattering_by_density_of_states_microvolt_per_K": {"300 K": [475, 280, 108, 5], "600 K": [552, 365, 175, 20], "900 K": [-432, 337, 221, 46]}, "seebeck_coefficient_by_axis_microvolt_per_K": {"a": {"300 K": [529, 333, 151, 41], "600 K": [621, 424, 232, 82], "900 K": [306, 476, 287, 118]}, "c": {"300 K": [530, 333, 152, 45], "600 K": [623, 429, 238, 99], "900 K": [-99, 473, 301, 140]}}, "conductivity_over_relaxation_time_1e18_per_ohm_m_s": {"300 K": [0.025, 0.24, 2.4, 18], "600 K": [0.022, 0.22, 2.1, 16], "900 K": [0.03, 0.18, 1.8, 13]}, "conductivity_over_relaxation_time_by_axis_1e18_per_ohm_m_s": {"a": {"300 K": [0.033, 0.33, 3.2, 24], "600 K": [0.029, 0.29, 2.8, 21], "900 K": [0.037, 0.24, 2.3, 18]}, "c": {"300 K": [0.0075, 0.075, 0.73, 5.6], "600 K": [0.0068, 0.068, 0.66, 5.3], "900 K": [0.015, 0.059, 0.57, 4.7]}}, "undoped_seebeck_coefficient_microvolt_per_K": {"600 K": -465, "900 K": -346}, "undoped_seebeck_coefficient_with_scattering_by_density_of_states_microvolt_per_K": {"600 K": -718, "900 K": -494}, "undoped_seebeck_coefficient_by_axis_microvolt_per_K": {"a": {"600 K": -388, "900 K": -296}, "c": {"600 K": -672, "900 K": -479}}, "undoped_conductivity_over_relaxation_time_1e18_per_ohm_m_s": {"600 K": 0.0014, "900 K": 0.037}, "undoped_conductivity_over_relaxation_time_by_axis_1e18_per_ohm_m_s": {"a": {"600 K": 0.0015, "900 K": 0.041}, "c": {"600 K": 0.0011, "900 K": 0.031}}, "undoped_carriers_of_each_sign_per_cm3": {"600 K": 1.2e+16, "900 K": 3.4e+17}, "fermi_level_below_the_valence_band_top_eV": {"300 K": [-0.09, -0.03, 0.05, 0.23], "600 K": [-0.25, -0.13, 0.0, 0.21], "900 K": [-0.42, -0.25, -0.06, 0.17]}, "conductivity_mass_in_electron_masses": {"300 K": [1.1, 1.2, 1.2, 1.6], "600 K": [1.3, 1.3, 1.3, 1.8], "900 K": [1.6, 1.6, 1.6, 2.1]}, "seebeck_mass_in_electron_masses": {"300 K": [1.3, 1.3, 1.3, 1.4], "600 K": [1.4, 1.4, 1.4, 1.5], "900 K": [1.4, 1.4, 1.4, 1.5]}, "highest_power_factor_over_relaxation_time_1e10_W_per_m_K2_s": {"300 K": 5.5, "600 K": 14, "900 K": 21}, "doping_at_that_power_factor_per_cm3": {"300 K": 1e+20, "600 K": 3e+20, "900 K": 5e+20}, "seebeck_coefficient_at_that_power_factor_microvolt_per_K": {"300 K": 138, "600 K": 148, "900 K": 162}, "gap_of_these_bands_eV": 0.83}, "ground_state": {"method": "r²SCAN", "program": "dft", "energy_above_hull_meV_per_atom": 72, "magnetic_order": "none"}, "notes_on_the_results": {"notes": ["The bands are r²SCAN's, corrected by a fit to HSE06's own levels at 52 k-points. Near the edges the fit misses a point that is left out of it by about 1 meV, on average.", "The bands have a gap of 0.83 eV, against an overlap of 0.12 eV in r²SCAN with spin–orbit coupling. HSE06 was made self-consistent on a thin k-mesh, which can widen a narrow gap by about 0.05 eV.", "Within 0.3 eV of their top, the valence bands have maxima at the zone-boundary point k = (0, 0, 1) (one valley). Here k is in the reciprocal axes of the conventional cell. Valleys with a barrier of under 15 meV between them count as one.", "If the real crystal has a gap, even HSE06 may leave it too narrow or closed, since the structure was relaxed without one, which can move the bonds that set it.", "The undoped crystal's own electrons and holes change the coefficient by 10 μV/K or more up to 10¹⁸ per cm³ at 900 K, and the second set's often at heavier doping and lower temperature too. Those values hang on the gap, and on giving electrons and holes the same relaxation time.", "The undoped values hang on the gap, and the coefficient above all on the assumption that electrons and holes have the same relaxation time. At 600 K they hold only for a perfect crystal, since a real one's defects can outnumber so few carriers. At 300 K the gap is too wide for the sums to give them."]}, "run_times": {"this_property": ["r²SCAN+SOC single point with band energies, 5 runs (8 atoms, 500 k-points): from 14 s (bands at 30 k-points) to 23 s (bands at 52 k-points) on 16 vCPUs (AMD EPYC), summing to 91 s.", "Gaussian-process model of a hybrid's correction to the bands, 3 runs: 1 s each on 4 vCPUs (Intel Xeon), summing to 3 s.", "HSE06+SOC single point with band energies, 2 runs (8 atoms, 32 k-points, light settings): 59 s (bands at 19 k-points) and 64 s (bands at 24 k-points) on 16 vCPUs (AMD EPYC).", "BoltzTraP2, band interpolation and Boltzmann transport (8 atoms, 8 bands, 135 irreducible k-points): 7 s on 4 vCPUs (Intel Xeon).", "BoltzTraP2, band interpolation and search for valleys (8 atoms, 8 bands, 135 irreducible k-points): 3 s on 4 vCPUs (Intel Xeon).", "Together these used 58 vCPU-minutes."]}}